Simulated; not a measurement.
{"formula": "AlCrSnO6", "space_group": "P4_2nm", "property": "orbital make-up of the electronic states", "method": {"name": "r²SCAN+U (U = 1 eV on Cr), with Löwdin's projections of the states", "program": "our DFT code", "known_error": "In our tests on eleven compounds of Cr to Ni, VASP's U, which acts on other orbitals than our DFT code's, gave the d states 1 to 9 points more of the valence edge, in one made the lowest empty state another band's, and moved the d states' centre up by up to 0.4 eV and the anion's p down by up to 0.6 in the five where those were compared, while another choice of orbitals often changes a share by 10 to 60% of itself."}, "notes": ["Our DFT code projects the states on free atoms' orbitals, made orthogonal by Löwdin's method, and our own script averages over energy, so counts and shares are approximate.", "A shell's centre is the mean energy of the middle 80% of its filled states, over all its element's atoms, and its marks are the means around their 10% and 90% points. Its count includes its share of the bonds, so a formally empty shell has one too.", "What a shell has below the lowest energy that is counted, as in the 2s bands of N, O and F, is left out, so its count can be short.", "Energies are from the Fermi level, and states are counted down to −12 eV, or −17 for Sn 5s. A shell may have gaps between its marks, so its centre is a mean and needn't be a level. Weight in a distant band can pull a mark far out, and the centre too.", "The U lowers the filled states of the shell that it acts on and raises the empty ones, so these figures depend on its size.", "Densities of states are of both spins, and are converged to about 5%, except beside narrow peaks and in dips. Those at the Fermi level are averaged over about 0.1 eV, so beside a steep edge they take in its tail.", "The rest of the states lies in shells that aren't named, such as most elements' outer s, or in no orbital, as between the atoms. Most metals' empty p shells aren't projected on, so their neighbours' counts and shares take in part of that weight.", "These states are calculated without spin–orbit coupling, which would split Sn 5p.", "The remaining notes are on the crystal's structure and ground state.", "r²SCAN+U can choose the wrong magnetic order, or give one to a crystal that really has none."], "caution": "The crystal's structure or ground state is in some doubt; see the notes after the results.", "values": {"filled_shells": {"Al 3p": {"electrons_per_atom": 0.6, "centre_eV": -4.48, "lower_mark_eV": -6.3, "upper_mark_eV": -2.2}, "Cr 3d": {"electrons_per_atom": 3.9, "centre_eV": -3.89, "lower_mark_eV": -6.3, "upper_mark_eV": -1.4}, "Sn 5s": {"electrons_per_atom": 0.6, "centre_eV": -7.02, "lower_mark_eV": -7.9, "upper_mark_eV": -3.4}, "Sn 5p": {"electrons_per_atom": 0.8, "centre_eV": -4.65, "lower_mark_eV": -6.4, "upper_mark_eV": -2.1}, "O 2p": {"electrons_per_atom": 4.9, "centre_eV": -3.21, "lower_mark_eV": -6.1, "upper_mark_eV": -1.0}}, "states_at_the_fermi_level_per_eV_per_atom": 0.061, "mean_states_per_eV_per_atom_in_ranges_from_the_fermi_level": {"−1.5 to 0 eV": 0.51, "−0.3 to 0 eV": 0.045, "0 to 0.3 eV": 0.23, "0 to 1.5 eV": 0.15}, "shares_at_the_fermi_level_percent": {"O 2p": 50, "Cr 3d": 44, "Sn 5p": 2, "Al 3p": 1, "the rest": 3}, "states_at_the_fermi_level_per_eV_per_atom_of_its_element": {"Al 3p": 0.007, "Cr 3d": 0.24, "Sn 5s": 0.001, "Sn 5p": 0.009, "O 2p": 0.046}}, "structure": {"cell": {"a": 4.502, "c": 8.921}, "sites": [["Al", "2a", 0, 0, 0], ["Cr", "2a", 0, 0, 0.3314], ["Sn", "2a", 0, 0, 0.6656], ["O", "4c", 0.1824, 0.1824, 0.1677], ["O", "4c", 0.2032, 0.2032, 0.4877], ["O", "4c", 0.2086, 0.2086, 0.8428]], "relaxed_in": "r²SCAN+U (U = 1 eV on Cr)", "starting_structure": "a calculated one from the Alexandria database"}, "ground_state": {"method": "r²SCAN+U", "program": "our DFT code", "energy_above_hull_meV_per_atom": 117, "magnetic_order": "ferromagnetic", "kind_of_order_is_decided_in_this_method": false}, "notes_on_the_results": {"notes": ["Within 1.5 eV of the Fermi level the density of states, per eV and atom and averaged over about 0.1 eV, is highest (0.91) at −1.45 eV. Unaveraged, it is under 0.002, as in a gap or a very light band, from about +0.92 to +1.52 eV.", "The remaining notes are on the crystal's structure and ground state.", "The magnetic order is undecided, since the lowest states are too close to rank with confidence.", "The electrons with a U may settle in several states, and this is the lowest that a search found in this cell.", "The crystal comes out as a metal with its U, which suits insulators: a U favours moments, and an order of charges or orbitals that would open a gap can be missed."]}, "run_times": {"this_property": ["Our DFT code, r²SCAN+U single point with density of states (18 atoms, 256 k-points, 1,800-point k-mesh for the density of states, spin-polarised): 81 s on 16 vCPUs (AMD EPYC)."]}}